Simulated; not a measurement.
{"formula": "Rb3AuH", "space_group": "P2_1/m", "property": "relaxed structure and formation energy", "method": {"name": "r²SCAN+rVV10", "program": "dft"}, "notes": ["A learned potential took the relaxation's first steps, and DFT finished it. No distortion of lower symmetry was looked for, except any that an order of spins or orbitals brings, so the crystal may be unstable against one.", "In our tests the cohesive energies of 22 transition metals missed by 0.4 eV per atom on average, and a compound carries its elements' errors in proportion.", "The formation energy leaves out zero-point energy, which matters with so much hydrogen.", "A label such as Rb1 counts that element's sites, in the structure's order.", "The formation energy is relative to bcc Rb, fcc Au and H₂ molecules.", "Its gap is called direct or indirect in the zone of the magnetic cell, which is twice as large as the crystal's primitive cell and folds its bands.", "The calculation leaves out spin–orbit coupling, which may narrow its gap.", "r²SCAN+rVV10 can choose the wrong magnetic order, or give one to a crystal that really has none."], "caution": "Some of these results are doubtful; see the notes after them.", "structure": {"cell": {"a": 8.253, "b": 4.725, "c": 12.131, "beta": 104.68}, "sites": [["Rb", "2e", 0.1755, 0.25, 0.0949], ["Rb", "2e", 0.288, 0.25, 0.7716], ["Rb", "2e", 0.7623, 0.25, 0.6006], ["Au", "2e", 0.4953, 0.25, 0.3358], ["H", "2e", -0.0158, 0.25, 0.8502]], "relaxed_in": "r²SCAN+rVV10", "before_relaxation": {"source": "a calculated one from the Alexandria database", "space_group": "P2_1/m", "cell": {"a": 8.237, "b": 4.91, "c": 12.945, "beta": 99.74}, "sites": [["Rb", "2e", 0.1168, 0.25, 0.1168], ["Rb", "2e", 0.2936, 0.25, 0.764], ["Rb", "2e", 0.7425, 0.25, 0.5569], ["Au", "2e", 0.4595, 0.25, 0.3128], ["H", "2e", 0.0606, 0.25, 0.8942]]}}, "values": {"formation_energy_eV_per_atom": -0.123, "cohesive_energy_eV_per_atom": 1.85, "band_gap_eV": 0.09, "gap_is_direct": false, "least_direct_gap_eV": 0.18, "density_g_per_cm3": 3.3, "volume_Å3_per_atom": 45.76, "magnetic_order": "antiferromagnetic", "kind_of_order_is_decided_in_this_method": true, "net_moment_μB_per_formula_unit": 0.0, "dimensions_of_bonding": 3, "is_polar": false, "nearest_neighbours_Å": {"Rb–H": 2.87, "Rb–Au": 3.4}, "neighbours": {"Rb1": "3 H (2 at 2.87 and 1 at 2.99 Å) and 1 Au at 3.41 Å", "Rb2": "1 H at 2.90 Å and 2 Au at 3.41 Å (Au–Rb–Au 88°)", "Rb3": "1 H at 3.12 Å and 3 Au at 3.40 Å", "Au": "6 Rb (3 at 3.40 and 3 at 3.41 Å) [octahedron, angles 79 to 95°]", "H": "5 Rb at 2.87 to 3.12 Å [HRb₅ trigonal bipyramid]"}, "shortest_distances_of_other_pairs_Å": {"Rb–Rb": 3.99}, "energy_above_hull_meV_per_atom": null}, "notes_on_the_results": {"notes": ["The energy above the hull has no value, since the competing phases weren't searched for spins that no one atom holds, which could lower them too. Nor were the elements, so the formation energy may be too low. The crystal's state without spin lies at least 109 meV per atom above the hull, by our list of measured and predicted phases in the same method, and perhaps much more.", "The crystal's relaxation moved far from the starting structure.", "The spin density's absolute value adds up to 0.56 μB per formula unit, and the moments within atomic spheres, without their signs, to 0.03. Before it's relaxed, this state lies 9.8 meV per atom below the one without spin. Another pattern of the spins is too close in energy to rank, so the pattern is in doubt, and with it the bands near the Fermi level. DFT often gives a crystal a spread spin that the real one lacks, so that spin, and any gap that it opens, may not be real.", "The lowest ferromagnetic state lies 5.3 meV per atom above this one, with the full k-points and before either is relaxed.", "In its magnetic order, a distortion strains the crystal by up to 0.9% and shifts atoms by up to 0.06 Å, which is averaged out in the structure that is given.", "Its bands and formation energy have no values with spin–orbit coupling, since the run with it ended with other moments than the run without, which may or may not be the coupling's doing."], "on_the_method": {"known_error": "On compounds with a large volume per atom in our tests, it missed measured formation enthalpies by 0.06 eV per atom and volumes by 1.7% on average. Its competing phases and elements may have used any of our builds. Put on one zero, their energies agreed within 0.13 meV per atom in nine of ten, but about one magnetic run in fifty ended in another state."}}, "run_times": {"relaxation_and_ground_state": ["The learned potential PET-MAD, first guess at the structure, which DFT may not use (10 atoms): 12 s on 4 vCPUs (AMD EPYC).", "r²SCAN+rVV10 single point, 2 runs (10 atoms): 7 s (80 k-points, light settings) and 16 s (24 k-points, spin-polarised) on 4 vCPUs (AMD EPYC).", "r²SCAN+rVV10 single point (10 atoms, 80 k-points, spin-polarised, light settings): 8 s on 16 vCPUs (Intel Xeon).", "r²SCAN+rVV10 relaxation, 3 runs (10 atoms): from 9 s (96 k-points, 5 steps) to 38 s (80 k-points, 11 steps) on 16 vCPUs, summing to 57 s.", "r²SCAN+rVV10 single point, 24 runs: from 11 s (10 atoms, 64 k-points, light settings) to 5.4 min (10 atoms, 486 k-points) on 4 vCPUs (Intel Xeon), summing to 54 min.", "r²SCAN+rVV10 single point, 3 runs (spin-polarised): from 2.2 min (20 atoms, 120 k-points) to 2.8 min (10 atoms, 486 k-points) on 16 vCPUs (Intel Xeon), summing to 7.7 min.", "r²SCAN+rVV10 relaxation (20 atoms, 120 k-points, spin-polarised, 6 steps): 3.2 min on 16 vCPUs (Intel Xeon).", "r²SCAN+rVV10 single point with band energies, 4 runs (20 atoms, 120 k-points, spin-polarised): from 65 s to 99 s (both of those: bands at 15 k-points) on 16 vCPUs (Intel Xeon), summing to 5.6 min.", "r²SCAN+rVV10 single point with band energies (20 atoms, 18 k-points, bands at 12 k-points, spin-polarised): 1.8 min on 4 vCPUs (Intel Xeon).", "r²SCAN+rVV10+SOC single point with band energies (20 atoms, 18 k-points, bands at 12 k-points): 11 min on 16 vCPUs (Intel Xeon).", "Together these used 11 vCPU-hours."]}}